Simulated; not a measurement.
{"property": "core-level binding energies and their shifts (XPS)", "surface": "bare β-Si₃N₄(0001)", "species": "CoCp(CO)2 (dicarbonyl(cyclopentadienyl)cobalt), adsorbed whole. Its Co is bonded to 1 Si of the surface; 2 of its C are each bonded to 1 N of the surface; 2 of its O are each bonded to 1 Si of the surface.", "structure_from": "r²SCAN+rVV10 in our DFT code relaxed it, after a search with a learned potential. It's the lowest structure found in which the adsorbate stays whole, and its reactions, which may lead lower, weren't searched for. In that functional it lies at -6.39 eV from the clean slab and the free adsorbate.", "series": ["Core levels after adsorption of CoCp(CO)2 on β-Si₃N₄(0001), changing how the surface is ended"], "slab": "The slab was cut from the bulk crystal, with five atomic planes. Its lowest layers are held at the bulk's places, and their cut bonds are capped with H. Its top was annealed with the learned potential PET-MAD-S 1.6, and r²SCAN+rVV10 then chose among several forms. Here its cell has 45 Si, 60 N, 23 H, Co, 7 C and 2 O in all, on 1.50 nm², which makes 0.67 of the added species per nm². This is the cleaved face, whose threefold Si and twofold N atoms have states in the gap. The crystal's own narrow channels run straight through the slab, to its held back. The clean face is metastable, as a rearranged form of a slab of 123 atoms lies about 1.5 eV lower in r²SCAN+rVV10.", "definition": "A binding energy is the energy that takes one electron out of that atom's core shell, with the other electrons relaxed and the nuclei held, as in the main line of an X-ray photoelectron spectrum (XPS). It counts from the clean face's vacuum level, with the substrate's own lines held where they are on the clean face, as spectra are aligned in practice. A measured spectrum counts from the sample's Fermi level, and so lies several eV lower, so it's the distances between the lines here, the substrate's included, that compare with one. A shift is this line less the other, so that a positive one is a higher binding energy. Its initial-state part is the change in the depth of the shell's Kohn–Sham level without a hole, and its final-state part is the rest, which is negative where the hole is better screened. Satellites, multiplets and vibrations are left out.", "method": "Plane-wave PAW DFT in VASP 6.6.1, in r²SCAN, HSE06 and PBEsol, all on that one structure, with a cutoff of 450 eV, real-space projectors, Gaussian smearing of 0.05 eV, the Γ point, and the Coulomb kernel cut off across the vacuum. The PAW files are Si_GW, N_GW, H, Co, C and O. Each energy is the difference of two self-consistent total energies, with and without the hole (ΔSCF). The hole is spherical and has no spin, and the rest of the core is frozen. The runs have no spin. The electron leaves the slab. Our own classical correction turns the thin slab, with a hole in every cell, into a thick solid with one hole. It treats the hole as a charge in a layered dielectric (after Komsa and Pasquarello, Phys. Rev. Lett. 110, 095505, 2013), whose permittivity is the slab's own answer to a field in r²SCAN. With a hole the bands' fillings are held, with few or no empty bands, so VASP's warnings of too few bands and of their order are expected. The energy is minimised until a step gains under 3 meV, or for at most 16 steps (twice, if those still gain over 30), in PBEsol from the ground state's orbitals, and then in each other functional from the last one's. That aims at the state which grows out of the ground state, though where the hole pulls an empty level down, electrons can drift into it. Charges are Bader's, from critic2, and count the hole's own. They're only a rough guide to a shift, since a hole makes its atom's basin swell, and the border between two atoms of one element moves easily. So a species' gain of Bader electrons overstates what the hole draws from the slab, most of all where its atom is bonded to the surface. A bond here is a distance within about 0.4 Å of the sum of two covalent radii.", "scale": "The calculation gives only differences, so each functional is made to match one measured line of each element, which no shift depends on: Co 2p3/2 at 778.06 eV from the Fermi level in CoTe₂ (as given by Shelke et al., 2025), with HSE06 made to match r²SCAN on CoCp(CO)2 gas instead; O 1s at 539.9 eV in H2O gas (as given by Ozaki et al., 2016); C 1s at 290.84 eV in CH4 gas (as given by Wang and Chong, 2025); Si 2p3/2 at 107.1 eV in SiH4 gas (our estimate from the 107.3 eV that Ozaki et al., 2016 give for Si 2p, which we take for the doublet's centre); N 1s at 405.52 eV in NH3 gas (as given by Jana and Herbert, 2023). ", "known_errors": "Our lab check was on OH, water and small molecules on oxides, half of them on TiO₂. r²SCAN missed 14 measured shifts between two lines of one element in one sample by 0.30 eV on average, or 11% of their mean size (HSE06 by 0.31 eV and PBEsol by 0.29 eV), and by 1.1 at most, and had the right sign in 14 of the 14 of 0.2 eV or more. It missed 4 distances between lines of unlike elements by 0.34 eV on average, or 0.16% (HSE06 by 0.26 eV and PBEsol by 0.53 eV), and by 0.5 at most. That met our own marks. It had no case like this one, with such a species on this sort of substrate, so these values' errors may be larger. A transition metal's own line in a compound is less sure: r²SCAN missed 6 measured shifts of Ti, Cr, Fe and Co between gases by 0.45 eV on average, or 18% (HSE06 by 0.30 eV). The scale of Co is set in a metallic crystal, and carries over to other materials less well. On such scales r²SCAN's binding energies of gases were off from measurements by -0.1 to +0.1 eV for Sn, -1.2 to -0.3 eV for Ti, -1.1 to -0.3 eV for Cr, +0.3 to +0.4 eV for Fe and +0.2 to +0.9 eV for Co (at most 0.3%), and no other element was tested. A distance between such a line and another element's has that error too, and shifts between like compounds should be surer. On the molecules by which we chose the PAW files, r²SCAN's shifts differed on average from those of all-electron PySCF, whose whole core relaxes, by 0.04 eV for Co (5%; 2 molecules; 0.17 eV in the final-state part alone), 0.03 eV for O (2%; 8 molecules; 0.05 eV in the final-state part alone), 0.05 eV for C (1%; 10 molecules; 0.03 eV in the final-state part alone), 0.18 eV for Si (7%; 6 molecules; 0.11 eV in the final-state part alone) and 0.04 eV for N (1%; 8 molecules; 0.02 eV in the final-state part alone). In tests on a few insulators and semiconductors, a line moved by 0.03 eV on average and 0.16 at most with the holes twice as far apart, at the same coverage (21 holes, in PBEsol); by 0.03 eV on average and 0.10 at most with a thicker slab (9 holes, in PBEsol); by 0.01 eV on average and 0.08 at most with a finer k-mesh (15 holes, in PBEsol); by 0.03 eV on average and 0.13 at most with a cutoff of 600 eV and exact projectors (9 holes, in r²SCAN). Between our thin slabs of one compound, the distance of the substrate's own lines from each other varies by up to about 0.4 eV (0.7 in SrTiO₃). No shift of a surface species from a free molecule was checked against measurements, and such a one also has the error of the face's vacuum level. The lines are for this coverage, and include the field of the species in the other cells. In three PBEsol tests outside metals, a quarter of the coverage moved a line by 0.14 to 0.37 eV, or 14 to 27% of the species' change to the vacuum level. A line also depends on its structure: bonds 0.02 Å shorter moved one molecule's Hf 4f by 0.22 eV.", "substrate": {"about": "Its own lines are of a hole on one atom near the clean slab's middle, which is only 3 Å under its outermost atoms, moved by their initial-state shifts to the mean of that element's atoms there.", "binding_energy_eV": {"Si 2p3/2": {"r²SCAN": 106.81, "HSE06": 106.81, "PBEsol": 106.73}, "N 1s": {"r²SCAN": 402.64, "HSE06": 402.66, "PBEsol": 402.81}}, "standard_deviation_of_those_atoms'_levels_in_r²SCAN_eV": {"Si": 0.15, "N": 0.25}, "electronic_permittivity_in_the_slab's_middle_in_r²SCAN": 4.2, "change_of_the_vacuum_level_from_the_clean_face's_in_r²SCAN_eV": -0.6}, "lines": [{"line": "Co 2p3/2", "atom": "Co1", "which_is": "Co in CoCp(CO)2, bonded to 7 C, and to Si of the surface", "atoms_like_it_with_itself": 1, "bond_lengths_ang": {"C": "1.83 to 2.10", "surface Si": [2.19]}, "height_over_the_clean_face's_outermost_heavy_atom_ang": 1.6, "binding_energy_eV": {"r²SCAN": 785.96, "HSE06": 786.17, "PBEsol": 785.8}, "shifts": [{"from": "free CoCp(CO)2's Co bonded to 7 C", "eV": {"r²SCAN": -0.52, "HSE06": -0.3, "PBEsol": -0.63}, "initial-state_part_in_r²SCAN_eV": 0.9, "final-state_part_in_r²SCAN_eV": -1.42}], "in_r²SCAN": {"bader_charge_without_and_with_the_hole_e": [0.34, 0.19], "species'_gain_of_bader_electrons_with_the_hole": 0.53, "correction_for_the_hole's_images_already_included_eV": 2.11}}, {"line": "O 1s", "atom": "O2", "which_is": "O in CoCp(CO)2, bonded to C, and to Si of the surface", "atoms_like_it_with_itself": 2, "bond_lengths_ang": {"C": [1.37], "surface Si": [1.69]}, "height_over_the_clean_face's_outermost_heavy_atom_ang": 1.1, "binding_energy_eV": {"r²SCAN": 537.94, "HSE06": 538.0, "PBEsol": 538.0}, "shifts": [{"from": "free CoCp(CO)2's O bonded to C", "eV": {"r²SCAN": -1.08, "HSE06": -1.11, "PBEsol": -1.08}, "initial-state_part_in_r²SCAN_eV": 0.12, "final-state_part_in_r²SCAN_eV": -1.2}], "in_r²SCAN": {"bader_charge_without_and_with_the_hole_e": [-1.32, -0.78], "species'_gain_of_bader_electrons_with_the_hole": 0.38, "correction_for_the_hole's_images_already_included_eV": 2.05}}, {"line": "C 1s", "atom": "C3", "which_is": "C in CoCp(CO)2, bonded to O and Co, and to N of the surface", "atoms_like_it_with_itself": 2, "bond_lengths_ang": {"O": [1.37], "Co": [1.83], "surface N": [1.35]}, "height_over_the_clean_face's_outermost_heavy_atom_ang": 0.7, "doubt": "Its energy was slow to settle, probably as electrons drifted into a level that the hole pulls down. So every functional's value may include some or all of that transfer, and a measured line may be split, or lie higher. ", "binding_energy_eV": {"r²SCAN": 292.73, "HSE06": 293.12, "PBEsol": 292.73}, "shifts": [{"from": "free CoCp(CO)2's C bonded to O and Co", "eV": {"r²SCAN": -0.1, "HSE06": -0.11, "PBEsol": -0.14}, "initial-state_part_in_r²SCAN_eV": 1.67, "final-state_part_in_r²SCAN_eV": -1.77}], "in_r²SCAN": {"bader_charge_without_and_with_the_hole_e": [1.05, 0.09], "species'_gain_of_bader_electrons_with_the_hole": 1.07, "correction_for_the_hole's_images_already_included_eV": 2.06}}, {"line": "C 1s", "atom": "C4", "which_is": "C in CoCp(CO)2, bonded to H, 2 C and Co", "atoms_like_it_with_itself": 5, "bond_lengths_ang": {"H": [1.08], "C": [1.43, 1.43], "Co": [2.07]}, "height_over_the_clean_face's_outermost_heavy_atom_ang": 3.0, "binding_energy_eV": {"r²SCAN": 290.37, "HSE06": 290.43, "PBEsol": 290.45}, "shifts": [{"from": "free CoCp(CO)2's C bonded to H, 2 C and Co", "eV": {"r²SCAN": -0.53, "HSE06": -0.45, "PBEsol": -0.56}, "initial-state_part_in_r²SCAN_eV": 0.62, "final-state_part_in_r²SCAN_eV": -1.15}], "in_r²SCAN": {"bader_charge_without_and_with_the_hole_e": [-0.14, -1.22], "species'_gain_of_bader_electrons_with_the_hole": 0.38, "range_of_the_like_atoms'_initial-state_shifts_from_this_one_eV": [-0.2, 0.14], "correction_for_the_hole's_images_already_included_eV": 2.25}}, {"line": "Si 2p3/2", "atom": "Si5", "which_is": "surface Si bonded to 3 N, and to Co of the species", "atoms_like_it_with_itself": 1, "bond_lengths_ang": {"N": [1.75, 1.79, 1.8], "species Co": [2.19]}, "height_over_the_clean_face's_outermost_heavy_atom_ang": -0.2, "binding_energy_eV": {"r²SCAN": 106.68, "HSE06": 106.71, "PBEsol": 106.69}, "shifts": [{"from": "the substrate's own line", "eV": {"r²SCAN": -0.13, "HSE06": -0.1, "PBEsol": -0.03}, "initial-state_part_in_r²SCAN_eV": 0.28, "final-state_part_in_r²SCAN_eV": -0.41}], "in_r²SCAN": {"bader_charge_without_and_with_the_hole_e": [2.41, 2.06], "correction_for_the_hole's_images_already_included_eV": 2.03}}, {"line": "N 1s", "atom": "N6", "which_is": "surface N bonded to 2 Si, and to C of the species", "atoms_like_it_with_itself": 2, "bond_lengths_ang": {"Si": [1.75, 1.77], "species C": [1.35]}, "height_over_the_clean_face's_outermost_heavy_atom_ang": -0.3, "binding_energy_eV": {"r²SCAN": 403.93, "HSE06": 404.02, "PBEsol": 404.03}, "shifts": [{"from": "the substrate's own line", "eV": {"r²SCAN": 1.3, "HSE06": 1.36, "PBEsol": 1.22}, "initial-state_part_in_r²SCAN_eV": 1.23, "final-state_part_in_r²SCAN_eV": 0.07}], "in_r²SCAN": {"bader_charge_without_and_with_the_hole_e": [-1.9, -1.54], "correction_for_the_hole's_images_already_included_eV": 2.0}}, {"line": "Si 2p3/2", "atom": "Si7", "which_is": "surface Si bonded to 3 N, and to O of the species", "atoms_like_it_with_itself": 1, "bond_lengths_ang": {"N": [1.61, 1.76, 1.8], "species O": [1.71]}, "height_over_the_clean_face's_outermost_heavy_atom_ang": -0.3, "binding_energy_eV": {"r²SCAN": 106.79, "HSE06": 106.81, "PBEsol": 106.71}, "shifts": [{"from": "the substrate's own line", "eV": {"r²SCAN": -0.02, "HSE06": 0.0, "PBEsol": -0.01}, "initial-state_part_in_r²SCAN_eV": -0.11, "final-state_part_in_r²SCAN_eV": 0.09}], "in_r²SCAN": {"bader_charge_without_and_with_the_hole_e": [3.09, 3.07], "correction_for_the_hole's_images_already_included_eV": 1.93}}, {"line": "Si 2p3/2", "atom": "Si8", "which_is": "surface Si bonded to 3 N, and to O of the species", "atoms_like_it_with_itself": 1, "bond_lengths_ang": {"N": [1.7, 1.75, 1.77], "species O": [1.69]}, "height_over_the_clean_face's_outermost_heavy_atom_ang": -0.3, "binding_energy_eV": {"r²SCAN": 107.96, "HSE06": 108.05, "PBEsol": 107.79}, "shifts": [{"from": "the substrate's own line", "eV": {"r²SCAN": 1.15, "HSE06": 1.24, "PBEsol": 1.06}, "initial-state_part_in_r²SCAN_eV": 1.16, "final-state_part_in_r²SCAN_eV": -0.01}], "in_r²SCAN": {"bader_charge_without_and_with_the_hole_e": [3.07, 2.99], "correction_for_the_hole's_images_already_included_eV": 1.95}}], "agreement_of_the_functionals": {"shifts_whose_sign_they_agree_on": 6, "shifts_whose_sign_they_disagree_on": 0, "other_shifts_within_0.1_eV_of_zero_in_one_or_more": 2, "their_mean_span": "0.12 eV, or 19% of the shifts' mean size"}, "clean_face's_top_atoms'_binding_energies_in_r²SCAN_eV": ["N bonded to 3 Si, 0.0 Å deep: 404.16", "Si bonded to 3 N, 0.5 Å deep: 107.24", "N bonded to 2 Si, 0.2 Å deep: 401.74", "Si bonded to 4 N, 1.6 Å deep: 106.64", "N bonded to 3 Si, 1.7 Å deep: 402.12", "N bonded to 3 Si, 1.7 Å deep: 402.98"], "structure": {"about": "In Å, with z along the outward normal. The atoms with lines are numbered, and the rest of the species and the slab's nearest atoms follow.", "cell_ang": [[13.158, 0.0, 0.0], [-6.579, 11.395, 0.0], [0.0, 0.0, 22.0]], "atoms": ["Co1 0.00 0.00 0.00", "O2 -0.49 -2.68 -0.53", "C3 0.20 -1.57 -0.92", "C4 0.53 1.41 1.42", "Si5 0.48 1.18 -1.78", "N6 0.96 -1.96 -1.97", "Si7 -3.64 -0.84 -1.89", "Si8 0.04 -3.47 -1.93", "C 1.57 0.44 1.29", "C -0.66 0.73 1.83", "C -0.37 -0.65 1.97", "C 1.01 -0.83 1.62", "H 2.58 0.62 0.96", "H 0.62 2.47 1.23", "H -1.62 1.19 1.98", "H -1.06 -1.43 2.23", "H 1.53 -1.77 1.59", "C -1.57 0.48 -0.92", "O -2.80 0.07 -0.71", "N -1.31 1.30 -1.95", "N -3.13 -2.37 -1.92", "N -0.90 -3.43 -3.34", "Si 1.62 -1.10 -3.34", "N 0.91 0.46 -3.32", "N 1.13 -4.80 -1.64", "N -3.33 0.07 -3.35", "N 1.10 2.85 -1.65", "N -5.42 -0.90 -1.60", "Si -2.33 1.47 -3.37", "Si 0.26 -6.24 -2.09", "N 1.08 -1.95 -4.77", "Si 2.77 2.83 -2.10", "Si 0.05 -3.36 -4.79", "N 3.32 -0.96 -3.26", "Si -2.66 -3.18 -3.27", "Si -3.75 -0.78 -4.79", "N -1.32 -6.08 -1.87", "Si -6.26 0.52 -2.08", "Si 0.42 1.25 -4.78", "Si -6.25 -2.33 -2.10", "N 3.51 1.43 -1.84", "Si 2.78 -4.81 -2.12", "Si 0.31 4.29 -2.13"]}, "run_times": ["the ground state of a slab in VASP, in PBEsol and then r²SCAN and then HSE06, with its answer to a field (138 atoms): 1,531 s on 16 vCPUs (AMD EPYC).", "a core hole of a slab in VASP, in PBEsol and then r²SCAN and then HSE06, 8 runs (138 atoms): 1,030 to 2,138 s each on 16 vCPUs (AMD EPYC, Intel Xeon)."]}